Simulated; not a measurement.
{"formula": "CsNa2GdBr6", "space_group": "R3", "property": "magnetic ground state among collinear orders", "method": {"name": "r²SCAN+rVV10", "program": "our DFT code", "known_error": "On compounds whose moments are Gd's in our tests, it told rightly whether a magnet has a net moment or is an antiferromagnet in 74 of 88, and gave a net moment to 14 of the 68 antiferromagnets. Its competing phases and elements may have used any of our builds. Put on one zero, their energies agreed within 0.13 meV per atom in nine of ten, but about one magnetic run in fifty ended in another state."}, "notes": ["The moments are spins alone, and a site's is that within a sphere whose radius is about 0.4 of its atom's shortest bond.", "The gap of a halide in r²SCAN+rVV10 is typically 25 to 35% too narrow, by our tests."], "caution": "Some of these results are doubtful; see the notes after them.", "values": {"magnetic_order": "ferromagnetic", "kind_of_order_is_decided_in_this_method": false, "net_moment_μB_per_formula_unit": 7.0, "magnetisation_T": 0.24, "site_moments_μB": {"Gd": 6.98}}, "structure": {"cell": {"a": 7.528, "c": 20.646}, "sites": [["Cs", "3a", 0, 0, 0], ["Na", "3a", 0, 0, 0.2121], ["Na", "3a", 0, 0, 0.7341], ["Gd", "3a", 0, 0, 0.5427], ["Br", "9b", 0.0011, 0.3241, 0.4713], ["Br", "9b", 0.123, 0.7805, 0.2992]], "relaxed_in": "r²SCAN+rVV10", "starting_structure": "a calculated one, made by putting other elements into a structure from the Materials Project or the Crystallography Open Database and relaxing it with the learned potential PET-OMat"}, "ground_state": {"method": "r²SCAN+rVV10", "program": "our DFT code", "energy_above_hull_meV_per_atom": 48}, "repeats": [{"of": "relaxation and ground state", "report": ["VASP relaxed CsNa₂GdBr₆ again in r²SCAN+rVV10, from our DFT code's structure but with its own starting spins, with VASP's own PAW files and energies of the elements. Our DFT code's values are in brackets.", "It has space group R3, with a = 7.523 Å (7.528 Å), c = 20.633 Å (20.646 Å), and no atom shifted by more than 0.007 Å within the cell.", "Formation energy: −1.971 eV per atom (−1.964).", "Volume: 33.71 Å³ per atom (33.77).", "Gap: 3.23 eV (3.42).", "Net moment: 7.00 μB per formula unit (7.00).", "Largest site moment: 6.97 μB (6.98).", "Magnetism: undecided, since the lowest states are too close to rank with confidence. One has opposed spins and no net moment, and the results here are for another, which is ferromagnetic, with a net moment of 7.00 μB per formula unit (μ₀M = 0.242 T). The moments within atomic spheres, whose radii are about 0.4 of each atom's shortest bond and so grow with it, are Gd 6.97 μB. The spins lie 7.5 Å or more apart and hardly couple, so they would be paramagnetic at all but the lowest temperatures.", "This is the lowest state found from four collinear starts. On the structure relaxed from parallel spins, rougher runs with fewer k-points give the states these energies in meV per Gd, by the share of Gd–Gd pairs that are opposed: none at 7.52 Å and all at 8.13 Å, −0.2; 2/3 at 7.52 Å and 2/3 at 8.13 Å, 0.0; parallel, 0; 2/3 at 7.52 Å and 1/3 at 8.13 Å, 0.0. With the full k-points, and relaxed only where that promised a gain, the best other state lies within 0.1 meV per Gd of it."], "run_times": {"this_calculation": ["VASP, r²SCAN+rVV10 single point, 8 runs (spin-polarised): from 3.2 min (10 atoms, 16 k-points, light settings) to 17 min (20 atoms, 32 k-points) on 16 vCPUs (AMD EPYC), summing to 71 min.", "The learned potential PET-OMat, finite-difference Hessian to precondition DFT's relaxation (10 atoms): 11 s on 4 vCPUs (AMD EPYC).", "VASP, r²SCAN+rVV10 relaxation (10 atoms, 16 k-points, spin-polarised, 3 steps): 14 min on 16 vCPUs (AMD EPYC).", "VASP, r²SCAN+rVV10 single point with band energies (10 atoms, 4×4×4 k-mesh, bands at 71 k-points, spin-polarised): 15 min on 16 vCPUs (AMD EPYC).", "Together these used 27 vCPU-hours."]}}], "notes_on_the_results": {"notes": ["The magnetic order is undecided, since the lowest states are too close to rank with confidence. One of them has opposed spins and no net moment, and the values are for another. The spins lie 7.5 Å or more apart and hardly couple, so they would be paramagnetic at all but the lowest temperatures.", "This is the lowest state found from four collinear starts. With the full k-points, and relaxed only where that promised a gain, the best other state, in which the share of Gd–Gd pairs that are opposed is 2/3 at 7.53 Å and 1/3 at 8.14 Å, lies within 0.1 meV per Gd of it."]}}